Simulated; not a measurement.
{"formula": "CsLiPbCl6", "space_group": "P312", "property": "electric field gradients and quadrupole couplings", "method": {"name": "r²SCAN+rVV10", "program": "dft", "known_error": "In our tests on 74 crystals, 83 quadrupole couplings of various elements lay typically 10% from the measured ones, and within 25% four times in five, though small ones can be far off."}, "notes": ["The gradients are for atoms at rest. Vzz is the tensor's principal value of largest size. A coupling is the size of eQVzz/h, for the isotope's tabulated quadrupole moment Q (Stone, IAEA, INDC(NDS)-0833, 2021).", "Spin–orbit coupling is left out, which can move the gradients at and beside Pb. In our tests it moved some heavy elements' by next to nothing, and Bi's in Bi₂Se₃ by over half.", "We haven't compared a gradient at Pb with measurement, so the known error doesn't cover it.", "The remaining notes are on the crystal's structure and ground state.", "The gap of a halide in r²SCAN+rVV10 is typically 25 to 35% too narrow, by our tests."], "values": {"sites": {"Cs": {"Vzz_1e21_V_per_m2": -7.22, "asymmetry": 0.0, "isotope": "133Cs", "quadrupole_coupling_size_MHz": 0.599, "highest_NQR_line_MHz": 0.128}, "Li": {"Vzz_1e21_V_per_m2": 0.0}, "Pb": {"Vzz_1e21_V_per_m2": -0.49, "asymmetry": 0.0}, "Cl": {"Vzz_1e21_V_per_m2": 18.4, "asymmetry": 0.17, "Vzz_axis": "towards a neighbouring Pb", "isotope": "35Cl", "quadrupole_coupling_size_MHz": 36.3, "highest_NQR_line_MHz": 18.2}}}, "structure": {"cell": {"a": 6.557, "c": 7.802}, "sites": [["Cs", "1a", 0, 0, 0], ["Li", "1d", "1/3", "2/3", 0.5], ["Pb", "1f", "2/3", "1/3", 0.5], ["Cl", "6l", 0.3668, 0.0003, 0.6874]], "relaxed_in": "r²SCAN+rVV10", "starting_structure": "a calculated one from the Alexandria database"}, "ground_state": {"method": "r²SCAN+rVV10", "program": "dft", "energy_above_hull_meV_per_atom": 66, "magnetic_order": "none"}, "notes_on_the_results": {"notes": ["By Löwdin's projections, Cl's p orbital along the axis of Vzz holds 1.59 electrons, and the two across it 1.93 each on average. These counts move charge from anions to cations, so they compare only between sites with like neighbours, and to about 0.03 electron. In our tests such counts followed large changes of a gradient, but not always those of about 10%.", "At Li, Vzz is under 0.005 in size, and is counted as zero."]}, "run_times": {"this_property": ["r²SCAN+rVV10 single point with electric field gradients (9 atoms, 150 k-points): 29 s on 4 vCPUs (Intel Xeon).", "r²SCAN+rVV10 single point (9 atoms, 150 k-points): 41 s on 4 vCPUs (Intel Xeon).", "Together these used 4.7 vCPU-minutes."]}}